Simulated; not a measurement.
{"formula": "Y3RhSi2", "space_group": "Pnma", "property": "surface energy and work function", "of": {"face": "(0 0 1)", "termination": "Y, with Si at 0.12 Å beneath it as cut"}, "method": {"name": "r²SCAN on a slab", "program": "dft", "known_error": "In our r²SCAN tests on four faces of Fe and Ni, work functions were 0.25 to 1.0 eV too low, and Fe's mean surface energy matched measurement; other magnets' are untested."}, "notes": ["The slab was started in the crystal's magnetic order, and no other was tried at the face.", "The surface stress is rough: in our test on one face of a metal, it went from 0.8 to 1.9 N/m with the mesh and the thickness.", "The cut breaks 12.5 Y–Si (2.99 to 3.00 Å), 8.3 Y–Y (3.64 Å) and 4.2 Y–Rh (2.85 Å) bonds per nm², besides 4.2 Y–Si (3.61 Å) contacts, for the two new faces together.", "The slab is bare and stoichiometric. A learned potential (PET-OMat) chose its cut and starting positions, from which r²SCAN relaxed it. A reconstruction may have been missed, and no other thickness was tried."], "caution": "The crystal's structure or ground state is in some doubt; see the notes after the results.", "structure": {"cell": {"a": 11.533, "b": 4.158, "c": 11.314}, "sites": [["Y", "4c", 0.0569, 0.25, 0.1261], ["Y", "4c", 0.2166, 0.25, 0.8016], ["Y", "4c", 0.3808, 0.25, 0.0567], ["Rh", "4c", 0.1298, 0.25, 0.3671], ["Si", "4c", 0.3062, 0.25, 0.496], ["Si", "4c", 0.4816, 0.25, 0.8122]], "relaxed_in": "r²SCAN", "starting_structure": "a calculated one from the Alexandria database", "slab": {"atoms": 24, "thickness_A": 11.3, "surface_cell": {"a": 4.16, "b": 11.53, "gamma": 90.0}}}, "values": {"surface_energy_J_per_m2": 1.2, "work_function_eV": 3.49, "tensile_surface_stress_averaged_over_directions_N_per_m": 1.4, "outer_atoms_move_out_from_slab_middle_A": {"Y": -0.09}}, "ground_state": {"method": "r²SCAN", "program": "dft", "energy_above_hull_meV_per_atom": 16, "magnetic_order": "ferromagnetic", "kind_of_order_is_decided_in_this_method": false}, "notes_on_the_results": {"notes": ["The remaining notes are on the crystal's structure and ground state.", "The magnetic order is undecided, since a rougher run with opposed spins, which are slight within the atomic spheres, ended near or below parallel spins and wasn't followed up. DFT often gives a metal weak moments that the real one lacks, so this one's may not be real."]}, "run_times": {"this_property": ["The learned potential PET-OMat, first guess at the structure, which DFT may not use (24 atoms): 7 s on 4 vCPUs (AMD EPYC).", "The learned potential PET-OMat, screening and relaxations of candidate slabs, 3 runs (at most 96 atoms): from 45 s (1 face) to 3.4 min (13 faces) on 16 vCPUs (Intel Xeon), summing to 5.4 min.", "r²SCAN relaxation in a fixed cell, 3 runs (spin-polarised, cell with vacuum): from 65 s (24 atoms, 36 k-points, 6 steps) to 3.8 min (48 atoms, 27 k-points, 5 steps) on 16 vCPUs, summing to 7.9 min.", "r²SCAN single point, 6 runs (spin-polarised): from 48 s (24 atoms, 390 k-points) to 5.7 min (48 atoms, 52 k-points, cell with vacuum) on 16 vCPUs, summing to 14 min.", "Together these used 7.4 vCPU-hours.", "These runs were for 3 cuts of its faces together."]}}